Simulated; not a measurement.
{"formula": "NbV5Ru4", "space_group": "P4/mmm", "property": "Bader charges", "method": {"name": "r²SCAN, with Bader's analysis of the density", "program": "our DFT code", "known_error": "In our tests on over 100 crystals, our DFT code's and VASP's mean charges of an element differed by 0.01 e in the median, and by about 0.3 e at most, in perchlorates, where our DFT code's match a calculation with all the electrons."}, "notes": ["Sites are numbered by element in the order of the structure's list, and are given only where an element's atoms differ by 0.05 e or more.", "A Bader charge is not an oxidation state: in a salt it's usually smaller, and in an alloy it also counts how the atoms share the space.", "Our own script averages the atoms' charges, and gives any maximum of the density on a bond between two like atoms of a non-metal or metalloid to those atoms.", "Electrons between the atoms, as in an electride, count as an atom's unless the density has a maximum there.", "The remaining notes are on the crystal's structure and ground state.", "r²SCAN can give a metal moments that are too large, or that the real one lacks, and can choose the wrong order."], "structure": {"cell": {"a": 3.016, "c": 15.226}, "sites": [["Nb", "1a", 0, 0, 0], ["V", "1d", 0.5, 0.5, 0.5], ["V", "2h", 0.5, 0.5, 0.1065], ["V", "2h", 0.5, 0.5, 0.3038], ["Ru", "2g", 0, 0, 0.2058], ["Ru", "2g", 0, 0, 0.4032]], "relaxed_in": "r²SCAN", "starting_structure": "a calculated one from the Alexandria database"}, "values": {"mean_charges_e": {"Nb": 0.01, "V": 0.93, "Ru": -1.16}, "charges_of_unlike_sites_e": {"V1": 1.12, "V2": 0.65, "V3": 1.11, "Ru1": -1.2, "Ru2": -1.12}, "mean_basin_volumes_Å3": {"Nb": 16.3, "V": 10.0, "Ru": 18.0}}, "ground_state": {"method": "r²SCAN", "program": "our DFT code", "energy_above_hull_meV_per_atom": 86, "magnetic_order": "antiferromagnetic"}, "run_times": {"this_property": ["Our DFT code, r²SCAN single point with Bader charges (20 atoms, 392 k-points, spin-polarised): 2.2 min on 16 vCPUs (AMD EPYC)."]}}